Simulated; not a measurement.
{"material": "amorphous SiO₂/largely crystalline HfO₂ with an oxide layer of 75% B and 25% Ba", "family": "dipole layers between amorphous silica and largely crystalline hafnia", "design": {"dopant": "B", "codopant": "Ba", "share": 25}, "added_cations_1e14_per_cm2": {"B": 5.44, "Ba": 1.81}, "method": "Learned potentials made this structure. NEP89 quenched the two films, and PET-MAD relaxed them, and then, with every mass set to 25 u, melted the middle of the stack at 5000 K, held it at 3200 K for 4.5 ps, cooled it to 1400 K in 9 ps and then to 100 K, and relaxed it. r²SCAN at 500 eV (PAW, Γ point, dipole correction) then relaxed it for up to 12 steps, towards 0.12 eV/Å. Atoms tagged 0 stayed where the potentials put them, and those tagged 2 moved as one body. The undoped stacks' and crystalline oxides' values were calculated beforehand in the DFT code, with the same PAW files. A threshold shift is the vacuum step of a blank, which is the same stack with a layer of HfO₂, less this stack's.", "check_against_measurements": "This method missed its check: for six elements, differences between mean shifts were 0.32 V off, where 0.25 was allowed and predicting no change gives 0.44. That supports a large change's direction, and not its size. The other quantities are unchecked. No measured shift was compared for B. No measured shift was compared for Ba.", "limits": "There is no silicon channel, gate metal or fixed charge, and the layer was put at the interface by hand. The potentials have no explicit long-range electrostatics. PET-MAD's energies favour large dipoles more than r²SCAN's do, so it probably exaggerates differences between layers. The slab's free faces can set its gap. The melt's height is fixed by an assumed volume for each oxide, which the added thickness mostly repeats.", "note": "This is one small glass. Its step scatters from glass to glass by 0.6 to 1.2 V, depending on the layer, so only the mean of many is a prediction. A state's shares are as the DFT code divides it among the atoms, and another division would give other shares.", "zero_of_the_shifts": "The blank only adds HfO₂ to HfO₂, which should shift nothing, yet its vacuum step lies 0.26 ± 0.05 V from that of the stack with no layer, for an unknown cause. So the zero of these shifts is unsure by about that much, and those from the blank were mostly more negative than the measured ones.", "threshold_shift_of_all_cells_V": {"mean": -0.662, "standard_error": 0.083, "cells": 128, "mean_from_the_stack_with_no_layer": -0.397}, "r2SCAN": {"vacuum_step_hafnia_less_silica_eV": -2.322, "slab_gap_eV": 3.397, "highest_filled_state_shares": {"O": 0.94, "Si": 0.04, "Hf": 0.0, "B": 0.0, "Ba": 0.01}, "lowest_empty_state_shares": {"O": 0.39, "Si": 0.0, "Hf": 0.61, "B": 0.0, "Ba": 0.0}, "threshold_shift_V": 0.695, "largest_force_left_eV_per_angstrom": 0.081, "dopants": {"B": {"effective_coordination_number": 2.64, "oxygen_bond_angstrom": 1.339, "share_of_its_oxygens_on_Si": 0.07, "share_of_its_oxygens_on_Hf": 0.8}, "Ba": {"effective_coordination_number": 5.22, "oxygen_bond_angstrom": 2.701, "share_of_its_oxygens_on_Si": 0.54, "share_of_its_oxygens_on_Hf": 0.38}}, "Si_O_Si_bridges": 47, "oxygens_on_one_Si": 3, "O_O_bonds": 0}, "structure_from_the_learned_potentials": {"cell_angstrom": [10.5, 10.5, 29.0], "elements": "O O O Si O Si Si Si O O O O O O Si O Si Si O O O O O O Si O Si O O Si Si Si O Si O O O Si Si O O O O O O O O Si O O O Si O Si O O O O O O Si O Si O Si O Si O Si O Si O O O O O O O Hf O O O O O O Hf Hf Hf O Hf O Hf O O Hf O O O O O O O O O O Hf O O Hf O O O O Hf O Hf Hf O O O O Hf O Hf O O Hf O O O Hf Hf O O Hf Hf Hf Hf O Hf Hf O O Hf B B B Ba O B O Ba O B O O O B O O O O O", "tags": "1010001111111110011110001100010101011111001110111010111000000010011100001121121121221222111112221212112112221122111122222121122111112122222122211111111111111111111", "positions_angstrom": [[5.471, 7.987, 11.497], [4.009, 0.845, 5.809], [1.168, 1.394, 12.103], [4.506, 9.771, 5.924], [3.148, 3.468, 6.276], [2.521, 4.906, 6.872], [3.169, 4.919, 9.808], [9.12, 2.969, 9.321], [5.725, 10.476, 12.371], [10.155, 6.632, 11.459], [9.187, 2.152, 12.481], [10.474, 8.738, 12.861], [1.725, 5.399, 10.305], [8.352, 7.034, 12.95], [5.335, 1.51, 12.094], [4.399, 2.02, 8.169], [7.486, 9.611, 6.115], [3.973, 1.983, 9.727], [3.814, 1.627, 12.673], [3.063, 0.76, 10.339], [7.876, 9.179, 11.983], [7.993, 0.663, 5.974], [10.472, 0.589, 6.358], [8.596, 8.468, 5.701], [6.384, 9.344, 11.424], [6.901, 5.998, 10.901], [9.773, 7.464, 6.257], [3.448, 8.718, 5.212], [9.188, 4.302, 8.386], [2.615, 0.76, 11.928], [3.411, 1.947, 6.871], [7.307, 5.889, 12.484], [0.634, 7.739, 5.367], [0.189, 2.661, 11.91], [2.069, 1.305, 7.529], [2.498, 9.783, 12.583], [2.035, 7.198, 12.24], [9.214, 8.097, 11.873], [1.167, 6.76, 10.925], [7.865, 3.074, 10.359], [2.666, 6.396, 6.164], [0.243, 10.16, 8.754], [9.326, 8.589, 10.263], [3.207, 3.347, 10.124], [0.661, 3.915, 12.73], [9.349, 5.873, 6.184], [6.092, 9.799, 9.867], [1.603, 8.534, 13.076], [1.308, 7.942, 9.818], [8.902, 1.745, 8.252], [5.355, 1.951, 10.548], [9.834, 4.478, 6.897], [4.333, 5.774, 10.518], [7.919, 3.021, 11.972], [10.425, 2.825, 10.277], [1.863, 9.152, 7.053], [10.144, 7.732, 7.833], [6.03, 9.548, 5.342], [9.42, 3.087, 6.092], [0.948, 4.583, 7.046], [9.185, 1.55, 6.652], [3.348, 5.159, 8.23], [5.569, 6.791, 10.392], [7.209, 9.273, 7.678], [2.166, 7.961, 5.938], [6.591, 2.377, 12.679], [10.474, 8.61, 9.159], [8.114, 4.479, 12.655], [1.078, 0.036, 7.414], [4.611, 9.432, 7.521], [5.838, 8.989, 8.476], [5.655, 7.423, 8.864], [0.241, 2.616, 17.966], [3.263, 7.958, 16.621], [1.567, 4.319, 23.735], [9.338, 4.338, 16.869], [8.174, 7.68, 19.778], [4.006, 0.81, 23.785], [9.696, 0.6, 18.369], [5.65, 4.279, 20.204], [1.602, 2.572, 21.778], [0.376, 4.328, 20.188], [1.566, 0.819, 23.732], [6.819, 7.813, 23.736], [8.367, 0.841, 19.885], [5.444, 4.313, 22.262], [0.195, 4.315, 22.26], [8.112, 6.062, 23.36], [0.691, 0.829, 19.966], [7.252, 2.595, 19.705], [5.199, 3.309, 14.738], [1.403, 6.059, 19.609], [8.116, 6.234, 17.713], [4.009, 4.312, 23.786], [5.443, 0.811, 22.263], [9.256, 0.814, 23.788], [6.04, 5.819, 13.475], [1.604, 9.563, 21.778], [9.598, 8.198, 16.058], [9.259, 4.314, 23.785], [0.441, 9.445, 18.168], [0.321, 7.814, 20.143], [9.575, 2.566, 21.97], [4.553, 1.562, 16.282], [8.41, 9.564, 18.119], [8.11, 9.561, 23.361], [9.58, 9.567, 21.972], [4.327, 2.561, 21.972], [7.05, 9.511, 19.652], [2.698, 4.558, 19.289], [6.854, 6.064, 21.776], [9.578, 6.064, 21.966], [4.07, 3.955, 16.585], [4.469, 4.094, 18.563], [5.661, 7.898, 20.071], [5.291, 5.37, 15.207], [8.109, 2.564, 23.362], [4.328, 9.56, 21.97], [6.855, 9.558, 21.779], [6.818, 4.316, 23.732], [1.568, 7.812, 23.729], [4.684, 0.856, 18.224], [1.605, 6.06, 21.773], [9.56, 7.746, 18.234], [5.753, 9.559, 18.013], [4.329, 6.061, 21.969], [0.193, 0.817, 22.262], [5.74, 0.744, 20.071], [9.67, 0.232, 16.058], [5.891, 2.6, 18.237], [1.728, 9.346, 19.667], [1.52, 2.771, 19.622], [9.26, 7.812, 23.782], [8.488, 2.255, 17.703], [0.196, 7.813, 22.257], [5.447, 7.811, 22.262], [2.86, 6.061, 23.358], [2.858, 2.563, 23.361], [4.008, 7.811, 23.786], [6.97, 6.022, 19.601], [2.86, 9.56, 23.36], [6.852, 2.562, 21.779], [6.816, 0.812, 23.732], [4.413, 7.978, 18.231], [4.549, 2.86, 15.837], [2.935, 7.462, 15.395], [8.129, 5.119, 16.892], [0.032, 5.716, 14.125], [3.508, 6.306, 14.958], [6.41, 8.45, 15.575], [1.94, 8.132, 14.631], [7.286, 1.558, 15.18], [7.108, 4.776, 16.107], [9.521, 3.159, 17.525], [2.839, 7.556, 19.477], [0.466, 6.381, 17.947], [3.338, 9.919, 18.7], [9.63, 9.462, 15.974], [3.323, 2.196, 18.936], [5.236, 6.007, 18.288], [8.096, 4.352, 19.613], [5.898, 7.365, 16.001], [6.887, 9.532, 15.19]]}, "structure_after_r2SCAN": {"cell_angstrom": [10.5, 10.5, 29.0], "elements": "O O O Si O Si Si Si O O O O O O Si O Si Si O O O O O O Si O Si O O Si Si Si O Si O O O Si Si O O O O O O O O Si O O O Si O Si O O O O O O Si O Si O Si O Si O Si O Si O O O O O O O Hf O O O O O O Hf Hf Hf O Hf O Hf O O Hf O O O O O O O O O O Hf O O Hf O O O O Hf O Hf Hf O O O O Hf O Hf O O Hf O O O Hf Hf O O Hf Hf Hf Hf O Hf Hf O O Hf B B B Ba O B O Ba O B O O O B O O O O O", "tags": "1010001111111110011110001100010101011111001110111010111000000010011100001121121121221222111112221212112112221122111122222121122111112122222122211111111111111111111", "positions_angstrom": [[5.366, 7.986, 11.456], [4.009, 0.845, 5.809], [1.144, 1.458, 12.117], [4.506, 9.771, 5.924], [3.148, 3.468, 6.276], [2.521, 4.906, 6.872], [3.14, 4.927, 9.805], [9.089, 2.972, 9.32], [5.623, 10.454, 12.339], [10.066, 6.628, 11.425], [9.16, 2.187, 12.479], [10.322, 8.822, 12.747], [1.719, 5.445, 10.329], [8.285, 7.026, 12.937], [5.285, 1.496, 12.085], [4.399, 2.02, 8.169], [7.486, 9.611, 6.115], [3.949, 2.004, 9.716], [3.772, 1.63, 12.676], [3.032, 0.785, 10.321], [7.765, 9.14, 11.938], [7.993, 0.663, 5.974], [10.472, 0.589, 6.358], [8.596, 8.468, 5.701], [6.283, 9.336, 11.388], [6.89, 6.026, 10.873], [9.773, 7.464, 6.257], [3.448, 8.718, 5.212], [9.188, 4.302, 8.386], [2.568, 0.799, 11.897], [3.411, 1.947, 6.871], [7.227, 5.897, 12.465], [0.634, 7.739, 5.367], [0.146, 2.704, 11.896], [2.069, 1.305, 7.529], [2.408, 9.804, 12.49], [1.876, 7.233, 12.321], [9.105, 8.098, 11.806], [1.097, 6.778, 10.946], [7.833, 3.075, 10.374], [2.666, 6.396, 6.164], [0.243, 10.16, 8.754], [9.226, 8.571, 10.199], [3.159, 3.354, 10.111], [0.607, 3.977, 12.695], [9.349, 5.873, 6.184], [6.036, 9.828, 9.847], [1.424, 8.649, 13.019], [1.25, 7.98, 9.868], [8.902, 1.745, 8.252], [5.323, 1.978, 10.556], [9.834, 4.478, 6.897], [4.329, 5.74, 10.52], [7.864, 3.008, 11.99], [10.398, 2.839, 10.268], [1.863, 9.152, 7.053], [10.144, 7.732, 7.833], [6.03, 9.548, 5.342], [9.42, 3.087, 6.092], [0.948, 4.583, 7.046], [9.185, 1.55, 6.652], [3.348, 5.159, 8.23], [5.535, 6.784, 10.371], [7.209, 9.273, 7.678], [2.166, 7.961, 5.938], [6.526, 2.364, 12.718], [10.43, 8.622, 9.155], [7.992, 4.469, 12.701], [1.078, 0.036, 7.414], [4.611, 9.432, 7.521], [5.838, 8.989, 8.476], [5.655, 7.423, 8.864], [-0.308, 3.127, 18.012], [2.946, 8.307, 16.612], [0.891, 4.857, 23.788], [8.827, 4.872, 16.967], [7.495, 8.221, 19.803], [3.33, 1.348, 23.838], [9.065, 1.145, 18.468], [4.965, 4.795, 20.236], [0.926, 3.11, 21.832], [-0.254, 4.855, 20.239], [0.89, 1.357, 23.785], [6.142, 8.352, 23.789], [7.701, 1.374, 19.976], [4.767, 4.851, 22.315], [-0.481, 4.854, 22.313], [7.436, 6.6, 23.413], [0.045, 1.373, 20.041], [6.584, 3.133, 19.762], [4.694, 3.678, 14.728], [0.744, 6.589, 19.652], [7.519, 6.732, 17.756], [3.332, 4.85, 23.839], [4.767, 1.349, 22.316], [8.58, 1.353, 23.841], [5.898, 5.869, 13.372], [0.928, 10.102, 21.831], [8.984, 8.799, 16.141], [8.583, 4.852, 23.838], [-0.193, 9.993, 18.234], [-0.356, 8.354, 20.198], [8.899, 3.105, 22.023], [3.911, 2.045, 16.329], [7.775, 10.125, 18.201], [7.434, 10.1, 23.414], [8.904, 10.105, 22.025], [3.651, 3.1, 22.025], [6.403, 10.061, 19.71], [2.03, 5.115, 19.191], [6.177, 6.603, 21.829], [8.902, 6.602, 22.019], [3.554, 4.449, 16.551], [3.845, 4.65, 18.531], [4.991, 8.438, 20.156], [4.97, 5.752, 15.063], [7.433, 3.102, 23.416], [3.652, 10.099, 22.023], [6.178, 10.096, 21.832], [6.142, 4.854, 23.785], [0.892, 8.351, 23.782], [4.029, 1.38, 18.264], [0.928, 6.599, 21.826], [8.907, 8.288, 18.257], [5.117, 10.082, 18.082], [3.652, 6.6, 22.022], [-0.484, 1.356, 22.315], [5.068, 1.291, 20.127], [9.056, 0.828, 16.189], [5.268, 3.112, 18.258], [1.062, 9.882, 19.728], [0.918, 3.317, 19.673], [8.584, 8.35, 23.835], [7.911, 2.85, 17.865], [-0.481, 8.351, 22.31], [4.77, 8.349, 22.316], [2.183, 6.599, 23.411], [2.182, 3.102, 23.414], [3.332, 8.349, 23.839], [6.325, 6.553, 19.65], [2.184, 10.098, 23.413], [6.176, 3.1, 21.832], [6.139, 1.351, 23.785], [3.763, 8.523, 18.373], [3.986, 3.323, 15.832], [2.626, 7.809, 15.378], [7.592, 5.597, 16.973], [-0.022, 5.776, 14.056], [3.198, 6.674, 14.905], [6.134, 8.898, 15.361], [1.632, 8.441, 14.63], [6.718, 2.136, 15.398], [6.579, 5.137, 16.23], [8.978, 3.7, 17.624], [2.163, 8.095, 19.547], [-0.159, 6.956, 17.996], [2.672, 10.445, 18.74], [8.965, 10.061, 16.044], [2.719, 2.754, 19.002], [4.655, 6.565, 18.329], [7.44, 4.894, 19.721], [5.705, 7.723, 15.543], [6.541, 10.075, 15.243]]}, "run_times": ["melt and quench of 2 cells with the learned potential PET-MAD, 64 runs (163 atoms): 2,264 to 5,945 s each on 4 vCPUs (AMD EPYC, Intel Xeon).", "r²SCAN relaxation, 128 runs (163 atoms): 100 to 1,123 s each on 16 vCPUs (AMD EPYC, Intel Xeon).", "HSE06 single point, 4 runs (163 atoms): 363 to 443 s each on 16 vCPUs (AMD EPYC)."]}